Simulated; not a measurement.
{"formula": "ScV2", "space_group": "I4/mmm", "property": "plasma frequency and Fermi velocity", "method": {"name": "r²SCAN", "program": "The DFT code and BoltzTraP2 26.3.1", "known_error": "In our tests on 28 metals, its plasma frequencies missed the measured ones by 13% in the median and were mostly too high, most of all in the magnets Fe and FeSn, at 1.7 and 2.6 times the measured."}, "notes": ["BoltzTraP2 interpolated the bands from 338 irreducible k-points. The sums over the Fermi surface are at 300 K, without spin–orbit coupling. The plasma frequency is Drude's, unscreened. All electrons are taken to have one mean free path λ, which isn't calculated. Correlations that make electrons heavier are left out.", "These are the figures of the magnetic order that is given, and can change much with that order.", "The remaining notes are on the crystal's structure and ground state.", "r²SCAN can give a metal moments that are too large, or that the real one lacks, and can choose the wrong order.", "r²SCAN's large moments on V made several metals' volumes over 5% too large in our tests."], "structure": {"cell": {"a": 3.277, "c": 9.722}, "sites": [["Sc", "2a", 0, 0, 0], ["V", "4e", 0, 0, 0.3049]], "relaxed_in": "r²SCAN", "starting_structure": "a calculated one from the Alexandria database"}, "values": {"plasma_frequency_eV": 3.27, "rms_fermi_velocity_1e5_m_per_s": 2.36, "resistivity_times_mean_free_path_1e-16_ohm_m2": 11.7, "lowest_plasma_frequency_eV": 2.86, "highest_plasma_frequency_eV": 3.45, "resistivity_times_mean_free_path_along_best_axis_1e-16_ohm_m2": 9.94, "resistivity_times_mean_free_path_along_worst_axis_1e-16_ohm_m2": 18.3}, "ground_state": {"method": "r²SCAN", "program": "dft", "energy_above_hull_meV_per_atom": 104, "magnetic_order": "antiferromagnetic"}, "notes_on_the_results": {"notes": ["The plasma frequency is 3.45 eV in the ab plane and 2.86 along c, with a root mean square of 3.27. On their own k-mesh, these sums have 1.27 states per eV and atom at the Fermi level.", "The resistivity times λ is 9.94 × 10⁻¹⁶ Ω m² in the ab plane and 18.3 along c, with a harmonic mean of 11.7."]}, "run_times": {"this_property": ["r²SCAN single point with band energies (3 atoms, 4,500 k-points, bands at 153 k-points, spin-polarised): 32 s on 4 vCPUs (AMD EPYC).", "r²SCAN single point with band energies, 2 runs (3 atoms, 4,500 k-points, spin-polarised): 11 s (bands at 338 k-points) and 14 s (bands at 320 k-points) on 16 vCPUs (AMD EPYC).", "BoltzTraP2, band interpolation and Boltzmann transport, 2 runs (3 atoms, 8 bands): 7 s (153 irreducible k-points) and 8 s (338 irreducible k-points) on 4 vCPUs (Intel Xeon).", "Together these used 9.8 vCPU-minutes."]}}